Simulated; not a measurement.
{"formula": "ZrO2", "space_group": "Fm-3m", "property": "relaxed structure and ground state", "method": {"name": "r²SCAN0", "program": "dft", "in_general": "The crystal is relaxed with density functional theory in a plane-wave PAW code, using r²SCAN0, a hybrid of r²SCAN with a quarter of exact exchange, with spin. DFT starts from a learned potential's guess (PET-MAD or PET-OMat) where that lies near the starting structure, and from the starting structure too where the guess goes far. A few collinear magnetic orders are tried wherever a moment survives, and the relaxation keeps the starting symmetry unless such an order lowers it. All this is at 0 K, for perfectly ordered crystals, without zero-point energy, spin–orbit coupling, a Hubbard U or long-range dispersion forces. Here r²SCAN relaxes each crystal first and searches its magnetic orders. r²SCAN0 then relaxes it again on a coarser k-mesh, and its energy is corrected to the usual mesh by the change that r²SCAN shows between the two. In HSE06, where we tested it, that leaves an error of about 2 meV per atom in an insulator, and up to 20 in a metal. Where both functionals give a crystal no moments and a gap of over 0.15 eV, and r²SCAN shows that the coarser mesh displaces its structure, that is corrected in the same way.", "caveats": ["Pure ZrO₂ is cubic only when very hot. Cubic crystals measured at room temperature usually hold Y or Ca, with O vacancies. This is the pure oxide."]}, "values": {"volume_Å3_per_atom": 10.8, "density_g_per_cm3": 6.32, "formation_energy_eV_per_atom": -3.782, "band_gap_eV": 6.18, "least_direct_gap_eV": 6.55, "magnetic_order": "none"}, "structure": {"cell": {"a": 5.061}, "sites": [["Zr", "4a", 0, 0, 0], ["O", "8c", 0.25, 0.25, 0.25]], "relaxed_in": "r²SCAN0", "starting_structure": "a measured one from the Crystallography Open Database", "before_relaxation": {"space_group": "Fm-3m", "cell": {"a": 5.09}, "sites": [["Zr", "4a", 0, 0, 0], ["O", "8c", 0.25, 0.25, 0.25]]}}, "measured": ["Measured at an unlisted temperature: a = 5.090 Å (Katz, Journal of the American Ceramic Society 54, 531, 1971; COD 1521753). The relaxed volume is 1.7% smaller."], "notes_on_the_results": {"notes": ["Relaxed ZrO₂: space group Fm-3m, 3 atoms in the primitive cell, 10.80 Å³ per atom, 6.32 g/cm³", "Neighbours: Zr has 8 O at 2.19 Å [ZrO₈ cube]. O has 4 Zr at 2.19 Å. The shortest Zr–Zr distance is 3.58 Å.", "Formation energy: −3.782 eV per atom, from ω-Zr (space group P6/mmm; r²SCAN0 puts this form 18 meV per atom lower than hcp Zr) and O₂ molecules.", "Magnetism: no moments.", "r²SCAN had relaxed the crystal to 10.99 Å³ per atom.", "Band gap (r²SCAN0): 6.18 eV, indirect, from X to Γ. The least direct gap is 6.55 eV, at X. On this structure r²SCAN's gap is 3.94 eV, and its least direct gap is 4.36 eV."]}, "run_times": {"this_calculation": ["r²SCAN single point, 4 runs (3 atoms): from 2 s (7×7×7 k-mesh, spin-polarised) to 2 s (5×5×5 k-mesh) on 4 vCPUs (Intel Xeon), summing to 8 s.", "r²SCAN relaxation (3 atoms, 7×7×7 k-mesh, 4 steps): 2 s on 4 vCPUs (Intel Xeon 6975P-C).", "r²SCAN0 relaxation (3 atoms, 5×5×5 k-mesh, 4 steps): 49 s on 16 vCPUs (Intel Xeon).", "r²SCAN single point with band energies, 2 runs (3 atoms, 7×7×7 k-mesh): 1 s (bands at 5 k-points) and 2 s (bands at 73 k-points) on 4 vCPUs (Intel Xeon).", "r²SCAN0 single point with band energies (3 atoms, 6×6×6 k-mesh, bands at 2 k-points): 20 s on 16 vCPUs (AMD EPYC).", "Together these used 19 vCPU-minutes."]}}